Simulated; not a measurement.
{"formula": "ScZnSi", "space_group": "P6_3/mmc", "property": "plasma frequency and Fermi velocity", "method": {"name": "r²SCAN", "program": "The DFT code and BoltzTraP2 26.3.1", "known_error": "In our tests on 28 metals, its plasma frequencies missed the measured ones by 13% in the median and were mostly too high, most of all in the magnets Fe and FeSn, at 1.7 and 2.6 times the measured."}, "notes": ["BoltzTraP2 interpolated the bands from 10304 irreducible k-points. The sums over the Fermi surface are at 300 K, without spin–orbit coupling. The plasma frequency is Drude's, unscreened. All electrons are taken to have one mean free path λ, which isn't calculated. Correlations that make electrons heavier are left out."], "caution": "Some of these results are doubtful; see the notes after them.", "values": {"plasma_frequency_eV": 3.04, "rms_fermi_velocity_1e5_m_per_s": 5.6, "resistivity_times_mean_free_path_1e-16_ohm_m2": 30.4, "lowest_plasma_frequency_eV": null, "highest_plasma_frequency_eV": 3.32, "resistivity_times_mean_free_path_along_best_axis_1e-16_ohm_m2": 25.2, "resistivity_times_mean_free_path_along_worst_axis_1e-16_ohm_m2": null}, "structure": {"cell": {"a": 4.054, "c": 14.274}, "sites": [["Sc", "2a", 0, 0, 0], ["Sc", "2b", 0, 0, 0.25], ["Zn", "4f", "1/3", "2/3", 0.1454], ["Si", "4f", "1/3", "2/3", 0.615]], "relaxed_in": "r²SCAN", "starting_structure": "a calculated one from the Alexandria database"}, "ground_state": {"method": "r²SCAN", "program": "dft", "energy_above_hull_meV_per_atom": 12, "magnetic_order": "none"}, "notes_on_the_results": {"notes": ["The plasma frequency is 3.32 eV in the ab plane and 2.40 along c, with a root mean square of 3.04. On their own k-mesh, these sums have 0.19 states per eV and atom at the Fermi level.", "The resistivity times λ is 25.2 × 10⁻¹⁶ Ω m² in the ab plane and 52.4 along c, with a harmonic mean of 30.4.", "The figures for the poorest direction aren't settled, since a plasma frequency differs by 0.45 eV between the two densest k-meshes that were used."]}, "run_times": {"this_property": ["r²SCAN single point with band energies (12 atoms, 300 k-points, bands at 57 k-points): 15 s on 4 vCPUs (Intel Xeon).", "r²SCAN single point with band energies, 17 runs (12 atoms, 300 k-points): from 7 s (bands at 90 k-points) to 47 s (bands at 2,061 k-points) on 16 vCPUs (AMD EPYC), summing to 6.7 min.", "BoltzTraP2, band interpolation and Boltzmann transport, 5 runs (12 atoms, 8 bands): from 4 s (57 irreducible k-points) to 20 s (1,344 irreducible k-points) on 4 vCPUs (AMD EPYC), summing to 41 s.", "BoltzTraP2, band interpolation and Boltzmann transport, 2 runs (12 atoms, 8 bands): 97 s (3,740 irreducible k-points) and 10 min (10,304 irreducible k-points) on 32 vCPUs (Intel Xeon).", "Together these used 8.3 vCPU-hours."]}}